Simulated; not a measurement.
{"formula": "ScFe2In", "space_group": "Pmma", "property": "magnetic ground state among collinear orders", "method": {"name": "r²SCAN", "program": "dft", "known_error": "On metals of V to Ni other than oxides and halides in our tests, it told rightly whether a magnet has a net moment or is an antiferromagnet in 82 of 96, made strong magnets' net moments 14% too large on average, and gave moments to 13 of 22 that have no magnetic order. Its competing phases and elements may have used any of our builds. Put on one zero, their energies agreed within 0.13 meV per atom in nine of ten, but about one magnetic run in fifty ended in another state."}, "notes": ["The moments are spins alone, and a site's is that within a sphere whose radius is about 0.4 of its atom's shortest bond.", "A label such as Fe1 counts that element's sites, in the structure's order.", "r²SCAN puts the magnetic metals Cr, Fe and Co too low in energy beside many of their compounds, so one that has been made can seem unstable, most of all where that element is among its competing phases.", "Plain r²SCAN's moments in the antiferromagnetic metals that we tested were about right where the measured ones are large, but 1 to 2 μB too high where those are about 2 μB or less. Plain r²SCAN also gives moments, small or large, to many metals that have no magnetic order."], "caution": "Some of these results are doubtful; see the notes after them.", "structure": {"cell": {"a": 4.905, "b": 4.01, "c": 6.969}, "sites": [["Sc", "2e", 0.25, 0, 0.2886], ["Fe", "2b", 0, 0.5, 0], ["Fe", "2e", 0.25, 0, 0.9101], ["In", "2f", 0.25, 0.5, 0.6398]], "relaxed_in": "r²SCAN", "starting_structure": "a calculated one from the Alexandria database"}, "values": {"magnetic_order": "antiferromagnetic", "kind_of_order_is_decided_in_this_method": false, "net_moment_μB_per_formula_unit": 0.0, "site_moments_μB": {"Sc": [0.27, -0.27], "Fe1": [2.58, -2.58], "Fe2": [2.54, -2.54], "In": [0.04, -0.04]}, "list_of_orders": [{"order": "the ground state's order (spins opposed in none of the Fe1–Fe2 pairs at 2.43 Å, all of the Fe2–Fe2 pairs at 6.23 Å and all of the Fe1–Fe2 pairs at 6.78 Å)", "energy_meV_per_magnetic_atom": -1.1}, {"order": "parallel spins", "energy_meV_per_magnetic_atom": 0}, {"order": "spins opposed in 1/4 of the Fe1–Fe2 pairs at 2.43 Å, half of the Fe2–Fe2 pairs at 6.23 Å and 3/4 of the Fe1–Fe2 pairs at 6.78 Å", "energy_meV_per_magnetic_atom": 141}, {"order": "spins opposed in all of the Fe1–Fe2 pairs at 2.43 Å, all of the Fe2–Fe2 pairs at 6.23 Å and none of the Fe1–Fe2 pairs at 6.78 Å", "energy_meV_per_magnetic_atom": 390}]}, "ground_state": {"method": "r²SCAN", "program": "dft", "energy_above_hull_meV_per_atom": 78}, "notes_on_the_results": {"notes": ["By their coarse meshes of k-points, the list's energies can be several meV off.", "The magnetic order is undecided, since the lowest states are too close to rank with confidence. One of them has a net moment of 4.4 μB per formula unit, and the values are for another. Spins are parallel out to 6.17 Å, and opposed in all of the Fe2–Fe2 pairs at 6.22 Å and in none of the Fe1–Fe1 pairs at 6.34 Å.", "This is the lowest state found from 21 collinear starts. The list's distances and energies, per Fe, are from rougher runs with fewer k-points, on the structure relaxed from parallel spins. With the two compared states relaxed and with the full k-points, this state lies 2.0 meV per Fe below parallel spins. The list leaves out further states, from +143 up."]}}